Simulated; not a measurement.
{"formula": "ZnSnTeO6", "space_group": "P-31c", "property": "band gap", "method": {"name": "HSE06, without phonons or spin–orbit coupling, but for the values that name the coupling", "program": "dft", "known_error": "In our tests on 31 oxides and halides of Zn, Cd, Ga, In, Ge, Sn or Sb, HSE06's gap was nearly always narrower than the measured one, by 0.55 eV on average."}, "notes": ["The change that spin–orbit coupling makes to the gap is from HSE06 made self-consistent with it."], "structure": {"cell": {"a": 5.11, "c": 8.881}, "sites": [["Zn", "2c", "1/3", "2/3", 0.25], ["Sn", "2b", 0, 0, 0], ["Te", "2d", "2/3", "1/3", 0.25], ["O", "12i", 0.0218, 0.3519, 0.6291]], "relaxed_in": "r²SCAN", "starting_structure": "a calculated one from the Alexandria database"}, "values": {"band_gap_eV": 2.52, "gap_type": "direct", "valence_top_at": "Γ", "conduction_bottom_at": "Γ", "least_direct_gap_eV": 2.52, "band_gap_with_spin_orbit_eV": 2.52, "least_direct_gap_with_spin_orbit_eV": 2.52}, "ground_state": {"method": "r²SCAN", "program": "dft", "energy_above_hull_meV_per_atom": 47, "band_gap_eV": 1.36, "band_gap_with_spin_orbit_eV": 1.36, "magnetic_order": "none"}, "notes_on_the_results": {"notes": ["The remaining notes are on the crystal's structure and ground state.", "The crystal lies 47 meV per atom above another structure of this formula, one built by analogy with a form of MnSnTeO₆, in space group P321."]}, "run_times": {"this_property": ["HSE06 single point with band energies (18 atoms, 75 k-points, bands at 4 k-points): 27 s on 16 vCPUs (AMD EPYC).", "HSE06 single point (18 atoms, 32 k-points): 11 s on 16 vCPUs (AMD EPYC).", "HSE06+SOC single point (18 atoms, 32 k-points): 85 s on 16 vCPUs (AMD EPYC).", "Together these used 33 vCPU-minutes."]}}